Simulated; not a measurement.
{"material": "amorphous C₅₀H₅₀ at 1.605 g/cm³", "nominal_atomic_percent": {"C": 50.0, "H": 50.0}, "how_its_cells_were_made": "Learned potentials (NEPs) cooled 6 melts of about 152 atoms (starting temperature 4000 K) at 8.8 to 35 K/ps, at the stated density. Of several coolings of each, the amorphous one of lowest energy was annealed by the learned potential PET-MAD. The amorphous ones were 5 from NEP89. VASP, in r²SCAN+rVV10 without spin, then relaxed each glass's atoms at 0 K. Springs hindered gas molecules from forming while it was hot. The density is an input. So fast a quench leaves far more dangling bonds than a real film has, and the composition may really crystallise or unmix.", "remarks": ["Some of these results are doubtful; see the notes after them."], "cell": "Number 1 of 4. One cell's values scatter about the glass's.", "atoms_in_the_cell": {"C": 76, "H": 76}, "structure": {"method": "A learned potential's quench, last relaxed in r²SCAN+rVV10 by our DFT code.", "cubic_cell_side_angstrom": 10.078, "positions_angstrom": {"C": [[9.79, 8.13, 1.62], [7.58, 6.59, 2.72], [2.61, 2.72, 5.4], [7.55, 5.26, 7.3], [9.74, 8.03, 6.59], [7.7, 2.23, 4.24], [6.29, 6.51, 9.12], [8.22, 9.57, 9.41], [5.45, 3.58, 1.74], [3.92, 0.07, 9.04], [2.02, 2.33, 7.76], [8.95, 4.51, 0.85], [2.25, 8.27, 9.08], [3.71, 4.38, 6.88], [4.1, 4.75, 4.39], [9.69, 9.4, 9.54], [0.3, 8.67, 0.42], [1.03, 3.98, 9.6], [0.94, 4.65, 5.98], [1.58, 0.48, 4.61], [1.98, 0.69, 3.24], [1.46, 1.29, 6.86], [7.57, 6.17, 8.47], [0.24, 3.89, 0.85], [8.71, 6.55, 9.01], [0.56, 7.12, 2.33], [4.98, 0.39, 6.84], [3.34, 0.84, 2.91], [0.64, 3.4, 3.95], [4.17, 8.3, 7.52], [7.79, 3.82, 7.73], [7.84, 3.78, 1.49], [5.37, 6.43, 1.97], [4.68, 6.4, 6.12], [6.06, 1.13, 2.29], [4.39, 4.39, 1.21], [3.84, 7.1, 6.99], [1.89, 1.44, 5.56], [2.86, 2.64, 1.36], [3.06, 3.09, 6.8], [5.41, 9.04, 7.05], [8.12, 0.86, 4.71], [3.53, 2.16, 7.86], [0.39, 9.29, 6.31], [3.19, 3.83, 0.68], [0.7, 0.19, 7.26], [3.44, 8.84, 8.56], [6.69, 4.33, 1.96], [5.11, 9.97, 9.96], [6.21, 8.37, 5.93], [4.28, 9.99, 3.41], [0.85, 0.68, 2.32], [5.6, 10.0, 2.87], [5.19, 2.21, 1.98], [0.81, 9.47, 5.01], [4.35, 5.75, 1.36], [0.4, 0.29, 8.73], [4.24, 5.05, 5.84], [8.6, 8.67, 2.08], [2.62, 4.89, 4.07], [6.58, 5.76, 2.28], [7.73, 3.25, 5.3], [1.73, 8.57, 0.23], [9.99, 1.73, 8.95], [3.77, 1.88, 2.01], [4.21, 0.89, 7.8], [6.18, 8.64, 2.65], [2.39, 4.5, 9.89], [3.76, 8.89, 4.27], [1.18, 2.57, 9.01], [5.8, 6.99, 5.59], [1.71, 3.92, 4.87], [7.88, 2.92, 6.57], [6.68, 3.27, 8.62], [5.18, 7.77, 2.25], [7.48, 8.02, 2.67]], "H": [[7.56, 4.28, 4.99], [1.56, 5.18, 6.7], [6.6, 5.28, 6.78], [4.46, 8.08, 4.37], [2.38, 8.96, 1.01], [7.43, 0.47, 5.46], [1.62, 7.7, 8.41], [3.44, 2.58, 4.72], [8.17, 0.14, 3.9], [6.89, 2.23, 8.89], [8.37, 9.65, 1.69], [8.0, 1.87, 6.81], [0.3, 5.39, 5.49], [3.86, 4.79, 7.88], [6.45, 7.03, 10.06], [1.09, 2.94, 3.09], [8.54, 6.16, 2.93], [8.33, 5.54, 6.58], [0.83, 6.28, 1.69], [8.74, 3.8, 8.27], [0.28, 3.96, 6.51], [2.93, 6.61, 7.32], [1.83, 2.39, 1.48], [7.96, 9.68, 8.34], [0.05, 1.38, 2.59], [9.03, 8.1, 7.4], [1.51, 7.6, 2.58], [5.75, 3.28, 8.06], [1.09, 0.75, 1.27], [5.68, 5.62, 9.33], [9.1, 0.92, 5.17], [6.07, 9.06, 7.92], [7.8, 2.73, 1.2], [6.68, 2.22, 3.86], [3.16, 0.58, 9.61], [0.55, 8.72, 4.28], [5.22, 0.93, 5.92], [7.27, 8.36, 6.2], [2.32, 5.93, 4.29], [2.46, 4.74, 3.0], [7.65, 8.76, 9.84], [9.33, 2.02, 8.14], [6.43, 6.44, 4.91], [2.85, 8.46, 3.85], [2.72, 5.43, 9.45], [0.15, 6.76, 3.27], [4.65, 5.5, 3.85], [4.71, 9.8, 0.87], [8.61, 4.53, 9.89], [0.35, 7.22, 6.84], [8.31, 2.55, 3.39], [0.13, 2.85, 1.15], [7.87, 0.42, 9.88], [0.51, 4.63, 8.89], [0.84, 4.35, 1.63], [5.66, 7.12, 8.49], [8.72, 7.08, 9.94], [9.67, 6.3, 8.59], [6.55, 3.83, 9.53], [0.38, 9.79, 2.48], [1.38, 0.28, 9.18], [3.87, 2.75, 8.71], [0.0, 4.22, 3.61], [9.21, 7.7, 5.69], [6.18, 8.98, 5.02], [0.01, 2.69, 4.47], [5.73, 0.79, 9.99], [4.2, 8.15, 2.03], [3.5, 9.26, 5.26], [5.72, 9.11, 9.71], [4.5, 3.79, 4.09], [7.1, 1.18, 2.0], [1.76, 2.06, 9.78], [9.45, 1.82, 9.89], [8.98, 5.54, 1.14], [3.45, 6.29, 1.07]]}}, "density": {"method": "It's an input.", "g_per_cm3": 1.6}, "pressure": {"method": "The static pressure at that density, in r²SCAN+rVV10 by our DFT code.", "known_error": "It was within 1.5 GPa of VASP's in 19 films. It depends on the quench, and isn't a prediction of a deposited film's stress.", "gpa": 7.5}, "thermal_conductivity": {"method": "Calculated by the harmonic theory of Allen and Feldman, in r²SCAN+rVV10 without spin, by our plane-wave PAW DFT code. That relaxed the cell's atoms again at its volume, to 0.003 eV/Å, and found its force constants by perturbation theory, at 500 eV and the k-point (¼, ¼, ¼). They were interpolated to 4×4×4 wavevectors. The long-ranged forces of the Born charges are left out in this cell, where the filled and empty levels at that k-point, which may be a defect's, lie within 0.5 eV, and the levels there are smeared by 0.05 eV. A mode's diffusivity sums its couplings to the others by the heat flux, and we gave that sum's delta function a Gaussian's standard deviation of 2.4 meV, which is four spacings of the lower half of the modes. The modes have Bose–Einstein statistics, and the structure is frozen at every temperature. Anharmonicity, the long free paths of sound waves, any electrons' heat and a film's interfaces are left out.", "known_error": "It failed its check, and can read far too low. For 17 films of silicon nitride, silicon and carbon at room temperature, it gave a median 0.7 of the measured value, and 0.4 to 1.0 for eight in ten. It told them apart no better than one constant does. Hydrogenated silicon came out at a third of the measured value, and a bulk diamond-like carbon at under a tenth. Three carbon films read 0.8 to 1.5 at room temperature, and 0.4 to 0.9 at 100 K.", "at_300_k_w_per_m_k": 0.764, "along_x_y_and_z_at_300_k_w_per_m_k": [0.724, 0.986, 0.582], "by_temperature_w_per_m_k": {"100 K": 0.334, "150 K": 0.481, "200 K": 0.596, "250 K": 0.689, "300 K": 0.764, "400 K": 0.878, "500 K": 0.958, "600 K": 1.01}}, "notes_on_the_results": {"remarks": ["1 of the 6 melts ended with crystallites or stacked layers, and is left out.", "At this density 1 of the 6 melts ended with a large hole, or with no network that runs through the cell in all three directions, and is left out."]}, "run_times": ["r²SCAN+rVV10 relaxation, perturbation theory and Allen–Feldman sums in our DFT code (152 atoms): 714 s on 16 vCPUs (AMD EPYC)."]}